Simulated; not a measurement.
{"material": "Fm-3m Ag(100) on Pm-3m NdCd(100)", "family": "joints between two conductors", "design": {"substrate": "NdCd", "film": "Ag", "fit": 1}, "method": "One abrupt interface between two stoichiometric slabs in vacuum, at 0 K, with the film strained to the substrate. Indices are on the axes of each space group's standard setting. Each crystal was relaxed beforehand in r²SCAN+rVV10 in VASP. The learned potential PET-MAD ranked its faces and endings, and with D3 chose the arrangement, and but for magnetic metals and some other magnets set the film's thinning and inner displacements and each slab's far face, which DFT holds as they are. r²SCAN+rVV10 in our DFT code (PAW, 480 eV, dipole correction) relaxed up to 6 Å on each side of the interface, and the same atoms of each slab alone, for up to three pairs of endings. The values are those of the pair with the highest work of separation less the cost of its two cuts, which is the potential's less what the bare slabs gain in DFT.", "check_against_measurements": {"summary": "The works were compared with published values for 30 pairs. The 6 pairs of solid elements, whose values rest on estimated surface energies, were 0.27 J/m² off (root mean square), but the 24 of a metal on a carbide, nitride or boride, mostly measured as liquid drops and then raised by 28% (the median by which the solid metals' calculated surface energies exceed their liquids' measured surface tensions), were 1.3 J/m² too high on average, and their differences hardly beat predicting none (1.15 against 1.26 J/m²). The work functions of 41 faces, nearly all of elements, were 0.31 eV off, and 0.11 eV too low on average. Works between other compounds, and the distance, are unchecked. About a fifth of the library was added after this comparison: most of its magnets, ordered alloys and semimetals, every crystal of over 24 atoms, and those with Pr, Nd or a noble gas.", "properties": {"work of separation": {"bar": "missed, with an error in a change of 1.18 J/m², against a bar of 0.45 and 1.44 for predicting no change", "least_change_taken_as_resolved": "1.45 J/m²"}, "contact potential": {"bar": "missed, with an error in a change of 0.41 eV, against a bar of 0.30 and 0.82 for predicting no change", "least_change_taken_as_resolved": "0.45 eV"}}}, "warnings": ["The 4f electrons of Nd are held in the core, as for a trivalent atom, by pslibrary's PAW files with an added f projector that was set by agreement with VASP.", "Nothing tests how far the two crystals would react in time, or whether this interface could be grown. Other faces, endings or oxygen contents can give very different values."], "substrate": {"formula": "NdCd", "space_group": "Pm-3m", "lattice_lengths_A": [3.823, 3.823, 3.823], "face": "(100)", "cells_in_the_ending": 1, "outer_planes_before_relaxing": "Nd, Cd at 1.9 Å", "on_the_relaxed_bare_face": "each element's outermost atom lies at a depth of 0.0 Å for Nd and 1.7 Å for Cd", "bare_work_function_eV": 2.91}, "film": {"formula": "Ag", "space_group": "Fm-3m", "lattice_lengths_A": [4.083, 4.083, 4.083], "face": "(100)", "cells_in_the_ending": 1, "outer_planes_before_relaxing": "Ag, Ag at 2.0 Å", "note": "The lattice lengths are the unstrained crystal's, and the bare levels the strained film's.", "bare_work_function_eV": 4.31}, "fit": "9 cells of Ag(100) on 5 of NdCd(100), with [01-1] along [012], in 73.1 Å² and 94 atoms; the film is strained by −1.3% and −1.3% in the plane and +1.8% along its normal", "values": {"work_of_separation_J_per_m2": 2.11, "shortest_distance_across_A": 2.82, "contact_potential_eV": 1.4}, "standard_errors": {}, "definitions": {"work_of_separation_J_per_m2": "The energy to part the interface into two relaxed slabs, with the film still strained.", "shortest_distance_across_A": "The shortest distance between an atom of the substrate and one of the film.", "contact_potential_eV": "The film's work function less the substrate's, on the bare faces that join."}, "search": ["the learned potential PET-MAD, with D3's dispersion, relaxed 32 placings of 2 pairs of endings, and has a work of separation of 2.08 J/m² for this one", "NdCd ends, before relaxing and in one cell of its face, in Nd, Cd at 1.9 Å", "the potential has no spin, and was given La in place of Nd"], "other_endings": ["in the same DFT with NdCd ending in Cd, Nd at 1.9 Å, which ranks 0.27 J/m² behind: contact potential +0.26 eV and work of separation 1.90 J/m², with a bare work function of 4.05 eV for NdCd and Ag–Cd nearest across (its joined cell's furthest atom, of Ag, moved 0.62 Å)"], "bonding": "shortest distance across 2.82 Å (Ag–Nd, the film's atom first); contacts within 1.17 times their covalent radii and 0.7 Å of both atoms' shortest: Ag–Nd 23.3 per nm² at 2.82–3.60 Å", "structure": {"cell_A": [[3.823, 7.645, 0.0], [-7.645, 3.823, 0.0], [0.0, 0.0, 40.32]], "symbols": "Cd Nd Cd Nd Cd Nd Cd Nd Cd Nd Cd Nd Cd Nd Cd Nd Cd Nd Cd Nd Cd Nd Cd Nd Cd Nd Cd Nd Cd Nd Cd Nd Cd Nd Cd Nd Cd Nd Cd Nd Ag Ag Ag Ag Ag Ag Ag Ag Ag Ag Ag Ag Ag Ag Ag Ag Ag Ag Ag Ag Ag Ag Ag Ag Ag Ag Ag Ag Ag Ag Ag Ag Ag Ag Ag Ag Ag Ag Ag Ag Ag Ag Ag Ag Ag Ag Ag Ag Ag Ag Ag Ag Ag Ag", "substrate_atoms": 40, "positions_from_the_learned_potential_A": [[-1.91, 5.73, 6.71], [-3.82, 3.82, 8.62], [-1.9, 5.73, 10.65], [-3.82, 3.82, 12.68], [-1.91, 5.73, 14.59], [-3.87, 3.78, 16.68], [-2.15, 5.89, 18.63], [-4.05, 3.52, 20.58], [-1.91, 9.55, 6.71], [-3.82, 7.64, 8.62], [-1.9, 9.56, 10.65], [-3.82, 7.65, 12.68], [-1.91, 9.56, 14.59], [-3.82, 7.65, 16.43], [-2.07, 9.33, 18.65], [-3.88, 7.64, 20.75], [-5.73, 5.73, 6.71], [-3.82, 11.46, 8.62], [-5.73, 5.73, 10.65], [0.0, 0.0, 12.68], [-5.73, 5.73, 14.59], [-7.62, 3.84, 16.67], [-5.6, 5.93, 18.61], [-7.42, 4.12, 20.58], [1.92, 5.73, 6.71], [0.0, 3.82, 8.62], [1.92, 5.73, 10.65], [0.0, 3.82, 12.68], [1.91, 5.73, 14.59], [-0.05, 3.86, 16.67], [2.11, 5.59, 18.61], [-0.3, 4.08, 20.57], [-1.91, 1.9, 6.71], [0.0, 7.64, 8.62], [-1.9, 1.91, 10.65], [0.0, 7.65, 12.68], [-1.91, 1.91, 14.59], [0.02, 7.61, 16.68], [-1.91, 1.89, 18.64], [0.26, 7.38, 20.59], [0.64, 7.0, 33.61], [-1.27, 6.36, 31.56], [0.64, 7.0, 29.47], [-1.26, 6.37, 27.4], [0.61, 6.99, 25.28], [-1.34, 6.35, 23.11], [-1.91, 1.9, 33.61], [0.0, 8.91, 31.56], [-1.9, 1.9, 29.47], [0.02, 8.93, 27.39], [-1.9, 1.9, 25.31], [0.0, 8.96, 23.24], [-0.63, 4.45, 33.61], [-2.54, 3.81, 31.56], [-0.63, 4.45, 29.47], [-2.53, 3.81, 27.4], [-0.6, 4.47, 25.28], [-2.5, 3.83, 23.24], [-4.46, 9.55, 33.61], [1.28, 5.09, 31.56], [-4.45, 9.55, 29.47], [1.27, 5.1, 27.4], [-4.48, 9.6, 25.37], [1.34, 5.1, 23.09], [-7.0, 4.45, 33.61], [2.55, 7.64, 31.56], [-7.0, 4.45, 29.47], [2.55, 7.65, 27.39], [-6.99, 4.42, 25.27], [2.51, 7.62, 23.24], [-5.73, 7.0, 33.61], [0.0, 2.54, 31.56], [-5.73, 7.0, 29.47], [-0.0, 2.53, 27.4], [-5.78, 6.98, 25.37], [0.01, 2.5, 23.23], [-1.91, 8.28, 33.61], [-3.82, 7.64, 31.56], [-1.9, 8.28, 29.47], [-3.82, 7.64, 27.39], [-1.85, 8.3, 25.37], [-3.81, 7.65, 23.61], [-4.46, 3.18, 33.61], [-2.54, 10.19, 31.56], [-4.45, 3.18, 29.47], [-2.54, 10.2, 27.41], [-4.47, 3.21, 25.29], [-2.52, 10.13, 23.09], [-3.18, 5.73, 33.61], [-5.09, 5.09, 31.56], [-3.18, 5.73, 29.47], [-5.09, 5.08, 27.4], [-3.15, 5.68, 25.38], [-5.1, 5.16, 23.1]], "relaxed_positions_A": [[-1.91, 5.73, 6.71], [-3.82, 3.82, 8.62], [-1.9, 5.73, 10.65], [-3.82, 3.82, 12.68], [-1.91, 5.73, 14.59], [-3.85, 3.81, 16.46], [-2.04, 5.81, 18.31], [-3.93, 3.65, 20.2], [-1.91, 9.55, 6.71], [-3.82, 7.64, 8.62], [-1.9, 9.56, 10.65], [-3.82, 7.65, 12.68], [-1.91, 9.56, 14.59], [-3.82, 7.65, 16.34], [-1.98, 9.42, 18.31], [-3.83, 7.65, 20.29], [-5.73, 5.73, 6.71], [-3.82, 11.46, 8.62], [-5.73, 5.73, 10.65], [0.0, 0.0, 12.68], [-5.73, 5.73, 14.59], [-7.61, 3.83, 16.46], [-5.67, 5.86, 18.3], [-7.53, 3.99, 20.2], [1.92, 5.73, 6.71], [0.0, 3.82, 8.62], [1.92, 5.73, 10.65], [0.0, 3.82, 12.68], [1.91, 5.73, 14.59], [-0.01, 3.85, 16.46], [2.04, 5.67, 18.3], [-0.17, 3.93, 20.2], [-1.91, 1.9, 6.71], [0.0, 7.64, 8.62], [-1.9, 1.91, 10.65], [0.0, 7.65, 12.68], [-1.91, 1.91, 14.59], [0.01, 7.62, 16.46], [-1.91, 1.91, 18.27], [0.17, 7.54, 20.2], [0.65, 7.0, 33.15], [-1.26, 6.36, 31.1], [0.66, 7.0, 29.02], [-1.25, 6.36, 26.94], [0.61, 6.99, 24.82], [-1.32, 6.33, 22.61], [-1.9, 1.91, 33.15], [0.02, 8.91, 31.1], [-1.89, 1.91, 29.02], [0.02, 8.93, 26.93], [-1.89, 1.91, 24.87], [0.02, 8.97, 22.81], [-0.62, 4.46, 33.15], [-2.53, 3.82, 31.1], [-0.62, 4.46, 29.02], [-2.52, 3.81, 26.93], [-0.58, 4.47, 24.82], [-2.47, 3.82, 22.8], [-4.44, 9.55, 33.15], [1.29, 5.09, 31.1], [-4.44, 9.55, 29.02], [1.29, 5.09, 26.93], [-4.47, 9.6, 24.88], [1.36, 5.13, 22.6], [-6.99, 4.46, 33.15], [2.56, 7.64, 31.1], [-6.99, 4.46, 29.02], [2.56, 7.64, 26.93], [-6.97, 4.41, 24.82], [2.51, 7.64, 22.81], [-5.72, 7.0, 33.15], [0.02, 2.54, 31.1], [-5.72, 7.0, 29.02], [0.02, 2.53, 26.93], [-5.77, 6.98, 24.88], [0.02, 2.49, 22.8], [-1.9, 8.28, 33.15], [-3.81, 7.64, 31.1], [-1.89, 8.28, 29.02], [-3.8, 7.64, 26.91], [-1.84, 8.3, 24.88], [-3.8, 7.64, 23.12], [-4.44, 3.18, 33.15], [-2.53, 10.19, 31.1], [-4.44, 3.18, 29.02], [-2.53, 10.19, 26.93], [-4.46, 3.22, 24.82], [-2.49, 10.12, 22.6], [-3.17, 5.73, 33.15], [-5.08, 5.09, 31.1], [-3.17, 5.73, 29.02], [-5.08, 5.09, 26.94], [-3.14, 5.68, 24.88], [-5.12, 5.16, 22.61]], "largest_force_eV_per_A": 0.02}, "run_times": ["structure search with the learned potential PET-MAD and D3 (94 atoms): 124 s on 16 vCPUs (AMD EPYC).", "r²SCAN+rVV10 relaxation of a slab in our DFT code, 3 runs (54 to 94 atoms): 32 to 799 s each on 16 vCPUs (AMD EPYC).", "r²SCAN+rVV10 single point of a slab in our DFT code, 3 runs (54 to 94 atoms): 36 to 331 s each on 16 vCPUs (AMD EPYC).", "r²SCAN+rVV10 relaxation of a slab in our DFT code, 2 runs (40 atoms): 109 to 287 s each on 16 vCPUs (AMD EPYC, Intel Xeon).", "r²SCAN+rVV10 single point of a slab in our DFT code, 2 runs (40 atoms): 96 to 132 s each on 16 vCPUs (AMD EPYC)."]}